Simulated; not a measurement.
{"series": "Al0.67Sc0.33N with n B on cation sites, in a cell of 48 formula units, as a film at +1% strain", "what_changes": "the number n", "about": "These values are gathered from the members' own records, and the series may have further members that aren't given here. A pair of members is compared in the methods that have both. The methods disagree on it if two put it in opposite orders, each by more than any stated margin, and it's otherwise too close to tell if one is within that margin. Signs are counted likewise. A percentage is null where the mean size is within the margin. Agreement between methods doesn't show that they're right.", "quantities": [{"quantity": "the wurtzite phase's gap, in eV", "methods_and_checks": ["DFT, from structures that the learned potential PET-MAD proposed. Each semilocal functional has its own relaxations, and any other method is a single point on those of r²SCAN+rVV10. A film is a bulk cell, strained from its own composition's stress-free wurtzite phase. The gap counts a defect's level. The nearest checks against measurements follow. The HSE06 gap, against AlScN, AlBN, AlYN and ZnMgO films: 12% off on 13 values (mark 10%); the changes are 39% off; 7 of 8 go the right way. This missed our marks."], "members": [{"member": "n = 0 (Al32Sc16N48)", "r²SCAN+rVV10": 3.45, "r²SCAN": 3.51, "PBEsol": 2.93, "LDA": 2.84, "HSE06": 4.32}, {"member": "n = 4 (Al28Sc16B4N48)", "r²SCAN+rVV10": 2.69, "r²SCAN": 2.71, "PBEsol": 2.25, "LDA": 2.21, "HSE06": 3.55}, {"member": "n = 8 (Al24Sc16B8N48)", "r²SCAN+rVV10": 2.35, "r²SCAN": 2.32, "PBEsol": 2.04, "LDA": 2.01, "HSE06": 3.2}], "agreement": {"margin": 0.03, "all methods": {"on_each_member's_sign": {"agree": 3, "disagree": 0}, "on_each_pair's_order": {"agree": 3, "disagree": 0}}, "r²SCAN against r²SCAN+rVV10": {"on_each_member's_sign": {"agree": 3, "disagree": 0}, "on_each_pair's_order": {"agree": 3, "disagree": 0}, "mean_difference": 0.0167, "mean_absolute_difference_as_percent_of_the_mean_size": 1.3, "mean_absolute_difference_in_changes_between_members_as_percent_of_their_mean_size": 8.2}, "PBEsol against r²SCAN+rVV10": {"on_each_member's_sign": {"agree": 3, "disagree": 0}, "on_each_pair's_order": {"agree": 3, "disagree": 0}, "mean_difference": -0.423, "mean_absolute_difference_as_percent_of_the_mean_size": 15.0, "mean_absolute_difference_in_changes_between_members_as_percent_of_their_mean_size": 19.1}, "LDA against r²SCAN+rVV10": {"on_each_member's_sign": {"agree": 3, "disagree": 0}, "on_each_pair's_order": {"agree": 3, "disagree": 0}, "mean_difference": -0.477, "mean_absolute_difference_as_percent_of_the_mean_size": 16.8, "mean_absolute_difference_in_changes_between_members_as_percent_of_their_mean_size": 24.5}, "HSE06 against r²SCAN+rVV10": {"on_each_member's_sign": {"agree": 3, "disagree": 0}, "on_each_pair's_order": {"agree": 3, "disagree": 0}, "mean_difference": 0.86, "mean_absolute_difference_as_percent_of_the_mean_size": 30.4, "mean_absolute_difference_in_changes_between_members_as_percent_of_their_mean_size": 1.8}}}, {"quantity": "the barrier to uniform reversal by the layered hexagonal structure, in meV per formula unit", "methods_and_checks": ["DFT, from structures that the learned potential PET-MAD proposed. Each semilocal functional has its own relaxations, and any other method is a single point on those of r²SCAN+rVV10. A film is a bulk cell, strained from its own composition's stress-free wurtzite phase. A barrier is its top over the starting state, so it leaves out the larger climb from any lower structure on the way. Barriers have no measured values. The nearest checks against measurements follow, for r²SCAN+rVV10. The steepest slope of a uniform reversal's energy against its polarisation, in stress-free cells, against alloy films' coercive fields: 4.0 times as large on 9 values (mark 50%). This missed our marks. In clamped AlScN it's 6 times. Films switch by nuclei and moving walls. That slope's relative changes, against those of coercive fields: the changes are 39% off; 12 of 14 go the right way. This met our marks."], "members": [{"member": "n = 0 (Al32Sc16N48)", "r²SCAN+rVV10": 166.7, "r²SCAN": 178.9, "PBEsol": 126.6, "LDA": 116.9, "HSE06": 166.0}, {"member": "n = 4 (Al28Sc16B4N48)", "note": "No value, as the reversed state had 1 of its 24 columns turn back."}, {"member": "n = 8 (Al24Sc16B8N48)", "r²SCAN+rVV10": 220.9, "r²SCAN": 229.1, "PBEsol": 181.5, "LDA": 178.7, "HSE06": 227.2}], "agreement": {"margin": 2.0, "all methods": {"on_each_member's_sign": {"agree": 2, "disagree": 0}, "on_each_pair's_order": {"agree": 1, "disagree": 0}}, "r²SCAN against r²SCAN+rVV10": {"on_each_member's_sign": {"agree": 2, "disagree": 0}, "on_each_pair's_order": {"agree": 1, "disagree": 0}, "mean_difference": 10.2, "mean_absolute_difference_as_percent_of_the_mean_size": 5.3, "mean_absolute_difference_in_changes_between_members_as_percent_of_their_mean_size": 7.4}, "PBEsol against r²SCAN+rVV10": {"on_each_member's_sign": {"agree": 2, "disagree": 0}, "on_each_pair's_order": {"agree": 1, "disagree": 0}, "mean_difference": -39.8, "mean_absolute_difference_as_percent_of_the_mean_size": 20.5, "mean_absolute_difference_in_changes_between_members_as_percent_of_their_mean_size": 1.3}, "LDA against r²SCAN+rVV10": {"on_each_member's_sign": {"agree": 2, "disagree": 0}, "on_each_pair's_order": {"agree": 1, "disagree": 0}, "mean_difference": -46.0, "mean_absolute_difference_as_percent_of_the_mean_size": 23.7, "mean_absolute_difference_in_changes_between_members_as_percent_of_their_mean_size": 14.0}, "HSE06 against r²SCAN+rVV10": {"on_each_member's_sign": {"agree": 2, "disagree": 0}, "on_each_pair's_order": {"agree": 1, "disagree": 0}, "mean_difference": 2.8, "mean_absolute_difference_as_percent_of_the_mean_size": 1.8, "mean_absolute_difference_in_changes_between_members_as_percent_of_their_mean_size": 12.9}}}, {"quantity": "the barrier on the lowest free path found, in meV per formula unit", "methods_and_checks": ["DFT, from structures that the learned potential PET-MAD proposed. Each semilocal functional has its own relaxations, and any other method is a single point on those of r²SCAN+rVV10. A film is a bulk cell, strained from its own composition's stress-free wurtzite phase. A barrier is its top over the starting state, so it leaves out the larger climb from any lower structure on the way. On a free path the rows of atoms needn't reverse in step, so its barrier depends on the cell's size. The main method is r²SCAN+rVV10. The other methods have only the saddle that is highest in the main one. Barriers have no measured values. The nearest checks against measurements follow, for r²SCAN+rVV10. The steepest slope of a uniform reversal's energy against its polarisation, in stress-free cells, against alloy films' coercive fields: 4.0 times as large on 9 values (mark 50%). This missed our marks. In clamped AlScN it's 6 times. Films switch by nuclei and moving walls. That slope's relative changes, against those of coercive fields: the changes are 39% off; 12 of 14 go the right way. This met our marks."], "members": [{"member": "n = 0 (Al32Sc16N48)", "r²SCAN+rVV10": 55.3, "r²SCAN": 53.8, "PBEsol": 52.2, "LDA": 52.7, "HSE06": 52.5}, {"member": "n = 4 (Al28Sc16B4N48)", "note": "No value, for a reason that its own record gives."}, {"member": "n = 8 (Al24Sc16B8N48)", "note": "Its own record lists a doubt. The structure found as the free path's top lies no higher than an end of its path in PBEsol (47.1 meV per formula unit) and LDA (45.0 meV per formula unit), so it's no top there, and isn't given as a barrier.", "r²SCAN+rVV10": 75.0, "r²SCAN": 75.7, "HSE06": 78.1}], "agreement": {"margin": 2.0, "all methods": {"on_each_member's_sign": {"agree": 2, "disagree": 0}, "on_each_pair's_order": {"agree": 1, "disagree": 0}}, "r²SCAN against r²SCAN+rVV10": {"on_each_member's_sign": {"agree": 2, "disagree": 0}, "on_each_pair's_order": {"agree": 1, "disagree": 0}, "mean_difference": -0.4, "mean_absolute_difference_as_percent_of_the_mean_size": 1.7, "mean_absolute_difference_in_changes_between_members_as_percent_of_their_mean_size": 11.2}, "HSE06 against r²SCAN+rVV10": {"on_each_member's_sign": {"agree": 2, "disagree": 0}, "on_each_pair's_order": {"agree": 1, "disagree": 0}, "mean_difference": 0.15, "mean_absolute_difference_as_percent_of_the_mean_size": 4.5, "mean_absolute_difference_in_changes_between_members_as_percent_of_their_mean_size": 29.9}}}, {"quantity": "the polarisation that reverses by the layered hexagonal structure, in μC/cm²", "methods_and_checks": ["DFT, from structures that the learned potential PET-MAD proposed. Each semilocal functional has its own relaxations, and any other method is a single point on those of r²SCAN+rVV10. A film is a bulk cell, strained from its own composition's stress-free wurtzite phase. The nearest checks against measurements follow, for r²SCAN+rVV10. The polarisation, against the remanent one of AlScN, AlBN, AlYN, AlGdN, GaScN and ZnMgO films: 7% off on 15 values (mark 10%); the changes are 37% off; 6 of 6 go the right way. This met our marks."], "members": [{"member": "n = 0 (Al32Sc16N48)", "r²SCAN+rVV10": 103.2, "r²SCAN": 104.4, "PBEsol": 100.3, "LDA": 99.8}, {"member": "n = 4 (Al28Sc16B4N48)", "note": "No value, as the reversed state had 1 of its 24 columns turn back."}, {"member": "n = 8 (Al24Sc16B8N48)", "r²SCAN+rVV10": 94.1, "r²SCAN": 95.3, "PBEsol": 91.3, "LDA": 90.4}], "agreement": {"margin": 0.3, "all methods": {"on_each_member's_sign": {"agree": 2, "disagree": 0}, "on_each_pair's_order": {"agree": 1, "disagree": 0}}, "r²SCAN against r²SCAN+rVV10": {"on_each_member's_sign": {"agree": 2, "disagree": 0}, "on_each_pair's_order": {"agree": 1, "disagree": 0}, "mean_difference": 1.2, "mean_absolute_difference_as_percent_of_the_mean_size": 1.2, "mean_absolute_difference_in_changes_between_members_as_percent_of_their_mean_size": 0.0}, "PBEsol against r²SCAN+rVV10": {"on_each_member's_sign": {"agree": 2, "disagree": 0}, "on_each_pair's_order": {"agree": 1, "disagree": 0}, "mean_difference": -2.85, "mean_absolute_difference_as_percent_of_the_mean_size": 2.9, "mean_absolute_difference_in_changes_between_members_as_percent_of_their_mean_size": 1.1}, "LDA against r²SCAN+rVV10": {"on_each_member's_sign": {"agree": 2, "disagree": 0}, "on_each_pair's_order": {"agree": 1, "disagree": 0}, "mean_difference": -3.55, "mean_absolute_difference_as_percent_of_the_mean_size": 3.6, "mean_absolute_difference_in_changes_between_members_as_percent_of_their_mean_size": 3.3}}}]}